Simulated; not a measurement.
{"formula": "CsCu4Se3", "space_group": "P4/mmm", "property": "orbital make-up of the electronic states", "method": {"name": "r²SCAN, with Löwdin's projections of the states", "program": "our DFT code", "known_error": "In our tests on 61 crystals, our DFT code and VASP agreed within 0.05 eV on a centre and 1 point on a share nine times in ten, but another choice of orbitals often changes a share by 10 to 60% of itself, and typically moves a centre by 0.1 eV, or by 0.3 for an early metal's d and 0.7 for a metal's p."}, "notes": ["Our DFT code projects the states on free atoms' orbitals, made orthogonal by Löwdin's method, and our own script averages over energy, so counts and shares are approximate.", "A shell's centre is the mean energy of the middle 80% of its filled states, over all its element's atoms, and its marks are the means around their 10% and 90% points. Its count includes its share of the bonds, so a formally empty shell has one too.", "Energies are from the Fermi level, and states are counted down to −12 eV, or −17 for Cs 5p and Se 4p. A shell may have gaps between its marks, so its centre is a mean and needn't be a level. Weight in a distant band can pull a mark far out, and the centre too.", "Densities of states are of both spins, and are converged to about 5%, except beside narrow peaks and in dips. Those at the Fermi level are averaged over about 0.1 eV, so beside a steep edge they take in its tail.", "The empty d shell of Cs isn't projected on, though those of Ca, Sr and Ba are. So the other atoms' figures take in part of that weight, and can read up to about a fifth higher than they would beside one of those three.", "The rest of the states lies in shells that aren't named, such as most elements' outer s, or in no orbital, as between the atoms. Most metals' empty p shells aren't projected on, so their neighbours' counts and shares take in part of that weight.", "These states are calculated without spin–orbit coupling, which would split Cs 5p and Se 4p."], "values": {"filled_shells": {"Cs 5p": {"electrons_per_atom": 6.0, "centre_eV": -9.2, "lower_mark_eV": -9.6, "upper_mark_eV": -8.7}, "Cu 3d": {"electrons_per_atom": 9.8, "centre_eV": -2.26, "lower_mark_eV": -3.8, "upper_mark_eV": -1.0}, "Se 4p": {"electrons_per_atom": 5.0, "centre_eV": -3.69, "lower_mark_eV": -6.0, "upper_mark_eV": -0.5}}, "states_at_the_fermi_level_per_eV_per_atom": 0.46, "mean_states_per_eV_per_atom_in_ranges_from_the_fermi_level": {"−1.5 to 0 eV": 0.89, "−0.3 to 0 eV": 0.71, "0 to 0.3 eV": 0.3, "0 to 1.5 eV": 0.084}, "shares_at_the_fermi_level_percent": {"Se 4p": 50, "Cu 3d": 44, "the rest": 5}, "states_at_the_fermi_level_per_eV_per_atom_of_its_element": {"Cu 3d": 0.41, "Se 4p": 0.61}}, "structure": {"cell": {"a": 4.067, "c": 10.21}, "sites": [["Cs", "1a", 0, 0, 0], ["Cu", "4i", 0, 0.5, 0.3505], ["Se", "1b", 0, 0, 0.5], ["Se", "2h", 0.5, 0.5, 0.2229]], "relaxed_in": "r²SCAN", "starting_structure": "a calculated one from the Materials Project"}, "ground_state": {"method": "r²SCAN", "program": "our DFT code", "energy_above_hull_meV_per_atom": 20, "magnetic_order": "none"}, "notes_on_the_results": {"notes": ["Within 1.5 eV of the Fermi level the density of states, per eV and atom and averaged over about 0.1 eV, is highest (1.39) at the lower end of that range. Unaveraged, it is under 0.002, as in a gap or a very light band, from about +0.53 to +1.53 eV."]}, "run_times": {"this_property": ["Our DFT code, r²SCAN single point with density of states (8 atoms, 324 k-points, 1,792-point k-mesh for the density of states): 17 s on 16 vCPUs (AMD EPYC)."]}}